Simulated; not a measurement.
{"formula": "CaMn4Se8", "space_group": "R-3m", "property": "orbital make-up of the electronic states", "method": {"name": "r²SCAN, with Löwdin's projections of the states", "program": "our DFT code", "known_error": "In our tests on 61 crystals, our DFT code and VASP agreed within 0.05 eV on a centre and 1 point on a share nine times in ten, but another choice of orbitals often changes a share by 10 to 60% of itself, and typically moves a centre by 0.1 eV, or by 0.3 for an early metal's d and 0.7 for a metal's p."}, "notes": ["Our DFT code projects the states on free atoms' orbitals, made orthogonal by Löwdin's method, and our own script averages over energy, so counts and shares are approximate.", "A shell's centre is the mean energy of the middle 80% of its filled states, over all its element's atoms, and its marks are the means around their 10% and 90% points. Its count includes its share of the bonds, so a formally empty shell has one too.", "Energies are from the Fermi level, and states are counted down to −12 eV, or −17 for Se 4p. A shell may have gaps between its marks, so its centre is a mean and needn't be a level. Weight in a distant band can pull a mark far out, and the centre too.", "Densities of states are of both spins, and are converged to about 5%, except beside narrow peaks and in dips. Those at the Fermi level are averaged over about 0.1 eV, so beside a steep edge they take in its tail.", "The rest of the states lies in shells that aren't named, such as most elements' outer s, or in no orbital, as between the atoms. Most metals' empty p shells aren't projected on, so their neighbours' counts and shares take in part of that weight.", "The empty d shell of Ca is projected on for the shares, and not for the counts.", "The d shell of Ca is wide enough to take in part of the neighbours' states, so its weight at the Fermi level can be too high.", "These states are calculated without spin–orbit coupling, which would split Se 4p.", "The remaining notes are on the crystal's structure and ground state.", "Without a U, r²SCAN can turn an insulating sulfide or selenide with moments into a metal, as r²SCAN did GaV₄S₈ in our tests, though most such metals had no gap in HSE06 either.", "r²SCAN can give a metal moments that are too large, or that the real one lacks, and can choose the wrong order."], "caution": "The crystal's structure or ground state is in some doubt; see the notes after the results.", "values": {"filled_shells": {"Mn 3d": {"electrons_per_atom": 5.3, "centre_eV": -3.64, "lower_mark_eV": -4.9, "upper_mark_eV": -2.1}, "Se 4p": {"electrons_per_atom": 4.7, "centre_eV": -3.09, "lower_mark_eV": -5.0, "upper_mark_eV": -1.1}}, "states_at_the_fermi_level_per_eV_per_atom": 0.51, "mean_states_per_eV_per_atom_in_ranges_from_the_fermi_level": {"−1.5 to 0 eV": 0.36, "−0.3 to 0 eV": 0.35, "0 to 0.3 eV": 0.45, "0 to 1.5 eV": 0.56}, "shares_at_the_fermi_level_percent": {"Se 4p": 62, "Mn 3d": 30, "Ca 3d": 3, "the rest": 5}, "states_at_the_fermi_level_per_eV_per_atom_of_its_element": {"Ca 3d": 0.22, "Mn 3d": 0.5, "Se 4p": 0.51}}, "structure": {"cell": {"a": 7.333, "c": 20.862}, "sites": [["Ca", "3a", 0, 0, 0], ["Mn", "3b", 0, 0, 0.5], ["Mn", "9d", 0.5, 0, 0.5], ["Se", "6c", 0, 0, 0.2323], ["Se", "18h", 0.1627, 0.8373, 0.0988]], "relaxed_in": "r²SCAN", "starting_structure": "a calculated one from the Alexandria database"}, "ground_state": {"method": "r²SCAN", "program": "our DFT code", "energy_above_hull_meV_per_atom": 57, "magnetic_order": "ferromagnetic", "kind_of_order_is_decided_in_this_method": false}, "notes_on_the_results": {"notes": ["Within 1.5 eV of the Fermi level the density of states, per eV and atom and averaged over about 0.1 eV, is highest (0.99) at the upper end of that range. Within 1.5 eV of the Fermi level it is lowest (0.21) at −0.25 eV.", "The remaining notes are on the crystal's structure and ground state.", "The magnetic order is undecided, since the lowest states are too close to rank with confidence.", "The Mn ions lie on a symmetry axis and, by a rough count from the net moment, may have their d level partly filled, and no run started from a Jahn–Teller distortion that alternates from ion to ion. So r²SCAN could have missed a gap that needs such a distortion, or an order of the orbitals or charges."]}, "run_times": {"this_property": ["Our DFT code, r²SCAN single point with density of states, 2 runs (13 atoms, 6×6×6 k-mesh, 11×11×11 k-mesh for the density of states, spin-polarised): 1.7 to 2.1 min each on 16 vCPUs (Intel Xeon).", "Of these, the runs added for the analysis of the shells (methods run: r²SCAN) used 34 vCPU-minutes.", "Of these, the runs added for the analysis of the Fermi level (methods run: r²SCAN) used 27 vCPU-minutes.", "A calculation may also rest on runs that weren't added for it."]}}